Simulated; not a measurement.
{"formula": "K2Hg2NiBr8", "space_group": "C2/m", "property": "orbital make-up of the electronic states", "method": {"name": "r²SCAN+U+rVV10 (U = 2.4 eV on Ni), with Löwdin's projections of the states", "program": "our DFT code", "known_error": "In our tests on eleven compounds of Cr to Ni, VASP's U, which acts on other orbitals than our DFT code's, gave the d states 1 to 9 points more of the valence edge, in one made the lowest empty state another band's, and moved the d states' centre up by up to 0.4 eV and the anion's p down by up to 0.6 in the five where those were compared, while another choice of orbitals often changes a share by 10 to 60% of itself."}, "notes": ["Our DFT code projects the states on free atoms' orbitals, made orthogonal by Löwdin's method, and our own script averages over energy, so counts and shares are approximate.", "A shell's centre is the mean energy of the middle 80% of its filled states, over all its element's atoms, and its marks are the means around their 10% and 90% points. Its count includes its share of the bonds, so a formally empty shell has one too.", "Energies are from the valence-band top, and states are counted down to −12 eV, or −17 for K 3p, Hg 5d and Br 4p. A shell may have gaps between its marks, so its centre is a mean and needn't be a level. Weight in a distant band can pull a mark far out, and the centre too.", "The U lowers the filled states of the shell that it acts on and raises the empty ones, so these figures depend on its size.", "The shares of the highest filled and the lowest empty state are means over any states that are degenerate with them. Those within 0.3 eV can differ, since a flatter band nearby can outweigh that state.", "The rest of the states lies in shells that aren't named, such as most elements' outer s, or in no orbital, as between the atoms. Most metals' empty p shells aren't projected on, so their neighbours' counts and shares take in part of that weight.", "These states are calculated without spin–orbit coupling, which would split Br 4p and Hg 5d.", "The remaining notes are on the crystal's structure and ground state.", "In our tests on five chlorides and bromides, the gap in r²SCAN with a U was up to 1.5 eV too narrow.", "r²SCAN+U+rVV10 can choose the wrong magnetic order, or give one to a crystal that really has none."], "values": {"filled_shells": {"K 3p": {"electrons_per_atom": 6.0, "centre_eV": -12.48, "lower_mark_eV": -12.5, "upper_mark_eV": -12.4}, "Hg 5d": {"electrons_per_atom": 9.9, "centre_eV": -6.31, "lower_mark_eV": -7.0, "upper_mark_eV": -5.3}, "Ni 3d": {"electrons_per_atom": 8.3, "centre_eV": -3.77, "lower_mark_eV": -5.4, "upper_mark_eV": -1.9}, "Br 4p": {"electrons_per_atom": 5.6, "centre_eV": -1.96, "lower_mark_eV": -4.1, "upper_mark_eV": -0.7}}, "shares_within_0.3_eV_of_the_valence_band_top_percent": {"Br 4p": 88, "Ni 3d": 10, "the rest": 2}, "shares_within_0.3_eV_of_the_conduction_band_bottom_percent": {"Ni 3d": 74, "Br 4p": 11, "Hg 5d": 1, "the rest": 13}, "shares_of_the_highest_filled_state_percent": {"Br 4p": 89, "Ni 3d": 9, "the rest": 1}, "shares_of_the_lowest_empty_state_percent": {"Ni 3d": 40, "Br 4p": 21, "Hg 5d": 2, "the rest": 37}}, "structure": {"cell": {"a": 11.777, "b": 7.189, "c": 9.438, "beta": 105.88}, "sites": [["K", "4i", 0.4051, 0, 0.1721], ["Hg", "4i", 0.1395, 0, 0.3871], ["Ni", "2a", 0, 0, 0], ["Br", "4i", 0.0792, 0, 0.7199], ["Br", "4i", 0.3543, 0, 0.5067], ["Br", "8j", 0.1429, 0.2424, 0.1253]], "relaxed_in": "r²SCAN+U+rVV10 (U = 2.4 eV on Ni)", "starting_structure": "a calculated one, made by putting other elements into a structure from the Materials Project or the Crystallography Open Database and relaxing it with the learned potential PET-OMat"}, "ground_state": {"method": "r²SCAN+U+rVV10", "program": "our DFT code", "energy_above_hull_meV_per_atom": 41, "magnetic_order": "antiferromagnetic"}, "notes_on_the_results": {"notes": ["The highest energy at which K 3p holds most of the states is −12.38 eV, and the next band begins 5.25 eV above that."]}, "run_times": {"this_property": ["Our DFT code, r²SCAN+U+rVV10 single point with density of states (26 atoms, 36 k-points, 270-point k-mesh for the density of states, spin-polarised): 3.5 min on 16 vCPUs (Intel Xeon)."]}}